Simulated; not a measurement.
{"formula": "Ca2CoPoO6", "space_group": "P2_1/c", "property": "magnetic ordering temperature, exchange couplings and magnons", "method": {"name": "r²SCAN+U (U = 2.3 eV on Co) fit to collinear orders' energies, with a classical Monte Carlo", "program": "The DFT code and UppASD 6.0.2", "known_error": "On oxides and fluorides with a U it was mostly too low, and came within a quarter of the measured ordering temperature for 7 of 9 in our first test but only 1 of 11 in a second, where it gave 0.1 to 2 times the measured one, and it was far too high for a ferromagnetic iodide."}, "notes": ["The couplings are from the energies of collinear orders, with the relaxed crystal held. 17 runs were made, in cells of up to 40 atoms. The k-meshes have 36 to 72 points.", "The Curie–Weiss temperature is much rougher than an ordering temperature, and can have the wrong sign where couplings compete.", "A coupling's neighbours are the number of such pairs that an atom of its first site has, on average.", "With the same couplings, quantum spins S would have mean-field and Curie–Weiss temperatures (S + 1)/S times as large as these classical ones.", "With a U the couplings and magnons may still be too strong. Classical spins order too low, which can hide that in the temperature.", "The values leave out spin–orbit coupling.", "The remaining notes are on the crystal's structure and ground state.", "Nearly all the compounds of Po from which the hull is built are copies of like elements' compounds, so a missing competing phase is likelier than usual.", "In our tests on oxides, the gap in r²SCAN with a U missed measured ones by 0.5 eV on average, and was about as often too wide as too narrow.", "r²SCAN+U can choose the wrong magnetic order, or give one to a crystal that really has none."], "caution": "The crystal's structure or ground state is in some doubt; see the notes after the results.", "structure": {"cell": {"a": 5.52, "b": 5.726, "c": 9.573, "beta": 124.44}, "sites": [["Ca", "4e", 0.231, 0.0574, 0.7482], ["Co", "2a", 0, 0, 0], ["Po", "2d", 0.5, 0, 0.5], ["O", "4e", 0.1457, 0.1966, 0.4472], ["O", "4e", 0.2475, 0.7045, 0.4415], ["O", "4e", 0.3591, 0.0415, 0.2514]], "relaxed_in": "r²SCAN+U (U = 2.3 eV on Co)", "starting_structure": "a guess, made by putting other elements into another crystal's structure, with its cell estimated from like compounds, by learned potentials and a fit to DFT's volumes"}, "values": {"neel_temperature_K": 25, "mean_field_temperature_K": 38, "curie_weiss_temperature_K": -32, "model_keeps_the_order": true, "magnon_bandwidth_meV": 9.5, "fastest_magnon_speed_km_per_s": 4.9, "mean_spins_with_what_they_induce_μB": {"Co": 3.0}, "chief_couplings": [{"pair": "Co–Co", "distance_Å": 5.52, "neighbours": 2, "spins": "opposed", "J_meV": -0.88}, {"pair": "Co–Co", "distance_Å": 5.58, "neighbours": 4, "spins": "half opposed", "J_meV": -0.25}, {"pair": "Co–Co", "distance_Å": 5.63, "neighbours": 4, "spins": "half opposed", "J_meV": -1.09}, {"pair": "Co–Co", "distance_Å": 5.73, "neighbours": 2, "spins": "opposed", "J_meV": -2.28}, {"pair": "Co–Co", "distance_Å": 7.9, "neighbours": 2, "spins": "parallel", "J_meV": 0.46}, {"pair": "Co–Co", "distance_Å": 7.95, "neighbours": 2, "spins": "parallel", "J_meV": 1.29}]}, "ground_state": {"method": "r²SCAN+U", "program": "dft", "energy_above_hull_meV_per_atom": 54, "magnetic_order": "antiferromagnetic"}, "notes_on_the_results": {"notes": ["They are fitted to E = −Σ J e·e over pairs of unit vectors, so a positive J favours parallel spins. There are 6 couplings, out to 8.0 Å, which take in those of longer bonds. The fit has no separate term for one bond within that reach, at 7.95 Å, so its coupling is either missing or taken in by others. The fit misses the energies by 0.07 meV per spin, where those energies span 9.7 meV per spin.", "All of one atom's couplings add up to: Co +9.82 meV. In such a sum each counts as positive where it favours this order. In the model, parallel spins lie 9.0 meV per spin above this order, with the structure held.", "In the model this order is stable against every small turn, so no spiral, canting or other order lies lower.", "The magnons are from linear spin-wave theory without anisotropy. The lowest branch's long waves travel at up to 2.5 km/s. Another branch, with little or no gap, reaches 4.9 km/s, by the same theory in our own scripts. The second is taken as the magnons' speed.", "The remaining notes are on the crystal's structure and ground state.", "The ground state's band edges weren't searched for again with spin–orbit coupling, so its gap with that may be too wide."]}, "run_times": {"this_property": ["r²SCAN+U single point, 17 runs (spin-polarised): from 30 s (40 atoms, 45 k-points) to 4.8 min (40 atoms, 48 k-points) on 16 vCPUs, summing to 28 min.", "UppASD, classical Heisenberg Monte Carlo temperature scan with the model's ground state and spin waves (4 spins and 32 couplings per cell, supercells of some thousands of spins): 16 s on 16 vCPUs (Intel Xeon).", "Together these used 7.5 vCPU-hours."]}}